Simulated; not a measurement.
{"formula": "Li2PaCl6", "space_group": "P4_2/mnm", "property": "effective masses", "method": {"name": "r²SCAN without spin–orbit coupling or phonons, as the bare bands' conductivity masses, averaged over each edge's carriers at 300 K", "program": "The DFT code and BoltzTraP2 26.3.1"}, "notes": ["A carrier's mass is the harmonic mean over directions.", "The distance to the next band is the least at one k-point, among the states within 0.1 eV of the edge.", "A density-of-states mass is that of one band with both spins which would hold as many carriers.", "Spin–orbit coupling splits a degenerate valence top, and can make the holes' density-of-states mass lighter.", "The moments are held in their order, which a real crystal may have lost at 300 K. Another order, even of nearly the same energy, can halve or double a heavy mass.", "Values are capped at 50 mₑ. A heavier mass is only rough, and the interpolation's noise can make it far too light.", "In reality an actinide's 5f bands are much changed by spin–orbit coupling and by correlation, which are left out, so the figures for any edge that is made of them are only a rough guide.", "The remaining notes are on the crystal's structure and ground state.", "Few compounds of Pa have been made, so a missing competing phase is likelier than usual.", "A partly filled 5f shell has several states in r²SCAN, and a calculation can end in one that is up to 0.1 eV per atom above the lowest, with another gap and another ranking of the magnetic orders.", "r²SCAN puts the filled 5f levels of protactinium too high and the empty ones too low, so the real gap may be much wider than r²SCAN's, as it was by 1.5 to 2 eV in our tests of three dioxides.", "With spin–orbit coupling a gap in r²SCAN is usually too narrow, so it needn't be nearer the real one than the gap without.", "r²SCAN can choose the wrong magnetic order, or give one to a crystal that really has none."], "caution": "Some of these results are doubtful; see the notes after them.", "values": {"electron_mass_mₑ": 16, "electron_masses_by_direction_mₑ": {"in the ab plane": 11, "along c": "over 50"}, "electron_density_of_states_mass_mₑ": 19, "effective_density_of_conduction_states_at_300_K_per_cm3": 2e+21, "conduction_bottom_at": "A", "distance_to_the_next_conduction_band_of_its_spin_eV": 0.0, "distance_to_the_conduction_bottom_of_the_other_spin_eV": 0.33, "hole_mass_mₑ": "over 50", "hole_masses_by_direction_mₑ": {"in the ab plane": "over 50", "along c": "over 50"}, "hole_density_of_states_mass_mₑ": 26, "effective_density_of_valence_states_at_300_K_per_cm3": 3.3e+21, "valence_top_at": "Γ", "distance_to_the_next_valence_band_of_its_spin_eV": 0.0, "distance_to_the_valence_top_of_the_other_spin_eV": 2.64}, "structure": {"cell": {"a": 6.207, "c": 11.594}, "sites": [["Li", "4e", 0, 0, 0.3344], ["Pa", "2a", 0, 0, 0], ["Cl", "4f", 0.3041, 0.3041, 0], ["Cl", "8j", 0.2982, 0.2982, 0.3297]], "relaxed_in": "r²SCAN", "starting_structure": "a calculated one from the Open Quantum Materials Database"}, "ground_state": {"method": "r²SCAN", "program": "dft", "energy_above_hull_meV_per_atom": 0, "magnetic_order": "ferromagnetic", "kind_of_order_is_decided_in_this_method": false}, "notes_on_the_results": {"notes": ["Electrons, whose edge lies at A: 11.4 mₑ in the ab plane and 82 along c, with a harmonic mean of 16.0. Their density-of-states mass, that of one band with both spins which would hold as many carriers as all their valleys do, is 18.7 mₑ. Two bands of one spin meet at the edge, to within 5 meV. The other spin's edge lies about 0.33 eV higher.", "Holes, whose edge lies at Γ: 310 mₑ in the ab plane and 56000 along c, with a harmonic mean of 470. Their density-of-states mass, that of one band with both spins which would hold as many carriers as all their valleys do, is 25.6 mₑ. Two bands of one spin meet at the edge, to within 5 meV. The other spin's edge lies about 2.64 eV lower.", "The gap of these bands, 1.30 eV, is well under HSE06's, 3.43, so their edges may be other states than the real ones, or have other shapes.", "The remaining notes are on the crystal's structure and ground state.", "The ground state's moments on protactinium are the spins alone, without the orbital moments that spin–orbit coupling brings. The real moments on protactinium, and their order, may be quite different, or they may vanish.", "The magnetic order is undecided, since the lowest states are too close to rank with confidence."], "on_the_method": {"known_error": "We have no test on magnets or on bands as narrow as its electrons' and holes', whose masses depend strongly on the functional, and whose real carriers often hop as small polarons."}}, "run_times": {"this_property": ["r²SCAN single point with band energies, 6 runs (18 atoms, 128 k-points, spin-polarised): from 8 s (bands at 2 k-points) to 68 s (bands at 320 k-points) on 16 vCPUs, summing to 3.9 min.", "BoltzTraP2, band interpolation and Boltzmann transport (18 atoms, 20 bands, 368 irreducible k-points): 8 s on 4 vCPUs (AMD EPYC).", "Together these used 63 vCPU-minutes."]}}